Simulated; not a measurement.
{"formula": "Rb2Pd3S4", "space_group": "Fddd", "property": "refractive index and optical absorption", "method": {"name": "r²SCAN by independent particles, moved to HSE06's gap, without excitons, local fields, phonons or spin–orbit coupling", "program": "dft", "known_error": "In our tests on 54 crystals with direct gaps over 1.2 eV, it missed the refractive index measured below the gap by 3% on average, while Abbe numbers were about a quarter too high, and absorption near the edge was often only half the measured."}, "notes": ["The onsets share the error of HSE06's gap. In our tests on nine compounds of Pd, Pt or Ir without moments, none an oxide, fluoride or chloride, HSE06 missed the measured gap by 0.3 eV on average, either way.", "Coordinates of k are in the reciprocal axes of the conventional cell.", "The remaining notes are on the crystal's structure and ground state.", "The gap in r²SCAN is typically 20 to 30% too narrow, by our tests."], "structure": {"origin_choice": 2, "cell": {"a": 6.156, "b": 10.805, "c": 27.037}, "sites": [["Rb", "16g", 0.125, 0.125, 0.5459], ["Pd", "8a", 0.125, 0.125, 0.125], ["Pd", "16g", 0.125, 0.125, 0.3745], ["S", "32h", 0.1215, 0.2909, 0.0682]], "relaxed_in": "r²SCAN", "starting_structure": "a calculated one from the Materials Project"}, "values": {"refractive_index_at_long_wavelengths": 2.5, "electronic_permittivity": 6.23, "refractive_index_at_589_nm": 2.84, "refractive_index_at_589_nm_by_polarisation": {"along a": 2.77, "along b": 2.77, "along c": 2.96}, "birefringence_at_long_wavelengths": 0.012, "birefringence_at_589_nm": 0.187, "abbe_number": null, "onset_of_direct_absorption_at_1_per_μm_eV": 2.42, "onset_above_band_gap_eV": 0.12, "onset_of_direct_absorption_at_10_per_μm_eV": 2.54, "direct_absorption_at_589_nm_per_μm": 0, "efficiency_of_an_ideal_solar_cell_0.5_μm_thick_by_direct_absorption_percent": 13.2}, "ground_state": {"method": "r²SCAN", "program": "dft", "energy_above_hull_meV_per_atom": 0, "magnetic_order": "none"}, "notes_on_the_results": {"notes": ["Every transition is moved up by 0.86 eV, which makes the least direct gap 2.42 eV, as in HSE06. The band gap in HSE06 is 2.30 eV, and without phonons nothing is absorbed between the two.", "The transition across r²SCAN's least direct gap, at a point near k = (0.33, 0.5, 0), is weak: its Kane energy 2|p|²/m is 0.24 eV, as a mean over polarisations (0.00 along a, 0.00 along b and 0.71 along c). The first transition at that point whose mean Kane energy is 1 eV or more lies 0.85 eV higher.", "Some polarisation reaches 1 per μm at 2.42 eV, and at 2.62 eV all of them do, a spread of 0.20 eV. By axis, it is first reached at 2.56 eV along a, 2.62 eV along b and 2.42 eV along c.", "Up to 9 eV, the mean ε₂, smoothed by 0.1 eV, has peaks of 4.1 at 2.8 eV, 12 at 3.5 eV, 5.3 at 5.0 eV and 5.8 at 6.0 eV.", "The mean index rises by 0.5170 from 656 to 486 nm, for an Abbe number of 3.6, which doesn't count, since the crystal absorbs at or near those wavelengths.", "Sunlight (AM1.5G) offers 8.9 mA/cm² above the band gap of 2.30 eV, of which a film 500 nm thick on a mirror, with no reflection at its front, absorbs 7.2 by direct transitions. With only the radiative loss of a perfect absorber with that gap, a film's efficiency would be 13.2%."]}, "run_times": {"this_property": ["HSE06 single point with band energies (18 atoms, 50 k-points, bands at 5 k-points): 33 s on 32 vCPUs (AMD EPYC).", "r²SCAN single point with independent-particle optics (18 atoms, 36 k-points, 18-point k-mesh for the optics, 208 bands, k·p interpolation between the k-points): 1.8 min on 4 vCPUs (AMD EPYC).", "r²SCAN single point with independent-particle optics (18 atoms, 36 k-points, 1 k-point for the optics, 62 empty bands): 30 s on 4 vCPUs (AMD EPYC).", "Together these used 27 vCPU-minutes."]}}